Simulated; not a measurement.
{"formula": "Gd(OH)2Cl", "space_group": "P2_1/m", "property": "band gap", "method": {"name": "HSE06, without phonons or spin–orbit coupling", "program": "dft"}, "notes": ["Whether the gap is direct is judged in the zone of the magnetic cell, which is twice as large as the crystal's primitive cell and folds its bands.", "HSE06 with spin–orbit coupling isn't set up here for magnets.", "The remaining notes are on the crystal's structure and ground state.", "r²SCAN can choose the wrong magnetic order, or give one to a crystal that really has none."], "values": {"band_gap_eV": 6.37, "gap_type": "direct", "least_direct_gap_eV": 6.37, "band_gap_with_spin_orbit_eV": null}, "structure": {"cell": {"a": 6.163, "b": 3.747, "c": 6.72, "beta": 110.95}, "sites": [["Gd", "2e", 0.1983, 0.25, 0.3741], ["O", "2e", 0.0652, 0.25, 0.6629], ["O", "2e", 0.6016, 0.25, 0.4158], ["H", "2e", 0.181, 0.25, 0.805], ["H", "2e", 0.6164, 0.25, 0.2775], ["Cl", "2e", 0.7435, 0.25, 0.9369]], "relaxed_in": "r²SCAN", "starting_structure": "a measured one from the Crystallography Open Database"}, "ground_state": {"method": "r²SCAN", "program": "dft", "energy_above_hull_meV_per_atom": 0, "band_gap_eV": 4.65, "magnetic_order": "antiferromagnetic"}, "notes_on_the_results": {"on_the_method": {"known_error": "In our tests on 19 crystals other than halides to which it gave over 6 eV, HSE06 missed the measured gap, mostly an edge of absorption, by 0.65 eV on average, and was usually too narrow."}}, "run_times": {"this_property": ["HSE06 single point with band energies (24 atoms, 24 k-points, bands at 7 k-points, spin-polarised): 73 s on 16 vCPUs (AMD EPYC)."]}}